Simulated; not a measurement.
{"formula": "Pt5Al3", "space_group": "Pbam", "property": "relaxed structure and formation energy", "method": {"name": "r²SCAN", "program": "our DFT code", "known_error": "On alloys and other crystals with few anions or none in our tests, it missed measured formation enthalpies by 0.05 eV per atom and volumes by 1.5% on average."}, "notes": ["A learned potential took the relaxation's first steps, and DFT finished it. No distortion of lower symmetry was looked for, except any that an order of spins or orbitals brings, so the crystal may be unstable against one.", "The values with spin–orbit coupling rest on a further run, with no atom moved. All the others leave it out. In our tests on six compounds, our DFT code and VASP differed by 0.01 eV per atom on average in the coupling's effect on the formation energy.", "The hull is built from a list of measured and predicted phases of these elements, in the same method. Most of those were relaxed by a learned potential and then loosely by DFT, which in a few left the potential's cell as it was.", "In our tests the cohesive energies of 22 transition metals missed by 0.4 eV per atom on average, and a compound carries its elements' errors in proportion.", "The states at the Fermi level are averaged over about 0.1 eV.", "A label such as Pt1 counts that element's sites, in the structure's order.", "The formation energy is relative to fcc Pt and fcc Al."], "values": {"formation_energy_eV_per_atom": -0.96, "energy_above_hull_meV_per_atom": 0, "cohesive_energy_eV_per_atom": 5.86, "band_gap_eV": 0.0, "states_at_fermi_level_per_eV_per_atom": 0.29, "unenhanced_sommerfeld_coefficient_mJ_per_K2_per_mol_of_atoms": 0.69, "density_g_per_cm3": 15.09, "volume_Å3_per_atom": 14.53, "magnetic_order": "none", "formation_energy_with_spin_orbit_eV_per_atom": -0.923, "band_gap_with_spin_orbit_eV": 0.0, "states_at_fermi_level_with_spin_orbit_per_eV_per_atom": 0.3, "dimensions_of_bonding": 3, "is_polar": false, "nearest_neighbours_Å": {"Pt–Al": 2.53}, "neighbours": {"Pt1": "6 Al (4 at 2.68 and 2 at 2.71 Å) and 6 Pt (4 at 2.79 and 2 at 2.92 Å) [cuboctahedron]", "Pt2": "5 Al (1 at 2.53, 2 at 2.59 and 2 at 2.79 Å) and 7 Pt at 2.74 to 2.92 Å [cuboctahedron]", "Pt3": "6 Al at 2.56 to 2.86 Å and 6 Pt (2 at 2.79, 2 at 2.83 and 2 at 2.90 Å)", "Al1": "8 Pt (2 at 2.53, 4 at 2.56 and 2 at 2.71 Å) and 4 Al at 3.03 Å [distorted cuboctahedron]", "Al2": "10 Pt at 2.59 to 2.86 Å and 2 Al at 3.03 Å [cuboctahedron]"}, "lowest_mixture_of_other_formulas": [{"formula": "Pt2Al", "space_group": "Pmma", "share_of_atoms": 0.75, "formation_energy_eV_per_atom": -0.906, "structure_is_from": "the Materials Project"}, {"formula": "PtAl", "space_group": "P2_13", "share_of_atoms": 0.25, "formation_energy_eV_per_atom": -1.11, "structure_is_from": "the Materials Project"}], "energy_above_that_mixture_meV_per_atom": -3}, "measured": ["Measured: density 15.342 g/cm³ (X-ray).", "Measured: formation enthalpy -704 kJ/mol (quoted from the de Boer and Pretorius compilations)."], "structure": {"cell": {"a": 5.423, "b": 10.798, "c": 3.97}, "sites": [["Pt", "2a", 0, 0, 0], ["Pt", "4g", 0.0692, 0.2686, 0], ["Pt", "4h", 0.2077, 0.6073, 0.5], ["Al", "2c", 0, 0.5, 0], ["Al", "4h", 0.1834, 0.8606, 0.5]], "relaxed_in": "r²SCAN", "before_relaxation": {"source": "a calculated one from the Materials Project", "space_group": "Pbam", "cell": {"a": 5.429, "b": 10.792, "c": 3.971}, "sites": [["Pt", "2a", 0, 0, 0], ["Pt", "4g", 0.069, 0.2686, 0], ["Pt", "4h", 0.2081, 0.6073, 0.5], ["Al", "2c", 0, 0.5, 0], ["Al", "4h", 0.1837, 0.8607, 0.5]]}}, "notes_on_the_results": {"notes": ["Another structure of this formula, one built by analogy with a form of Pt₅Ga₃, in space group Cmmm, lies 6 meV per atom above the crystal.", "The relaxed crystal is itself among the listed phases, one from the Materials Project, and the Materials Project or the COD lists a sample in its space group.", "No lower state came from starting with parallel spins."]}, "run_times": {"relaxation_and_ground_state": ["Our DFT code, r²SCAN single point, 2 runs (16 atoms): 20 s (140 k-points, light settings) and 46 s (48 k-points, spin-polarised) on 4 vCPUs (Intel Xeon).", "Our DFT code, r²SCAN single point, 3 runs (16 atoms): from 12 s (378 k-points) to 39 s (140 k-points, spin-polarised, light settings) on 16 vCPUs (AMD EPYC), summing to 67 s.", "Our DFT code, r²SCAN relaxation (16 atoms, 180 k-points, 6 steps): 47 s on 16 vCPUs (AMD EPYC).", "Our DFT code, r²SCAN single point with band energies (16 atoms, 192 k-points, bands at 183 k-points): 29 s on 16 vCPUs (AMD EPYC).", "Our DFT code, r²SCAN single point with density of states (16 atoms, 108 k-points, 864-point k-mesh for the density of states): 9 s on 16 vCPUs (AMD EPYC).", "Our DFT code, r²SCAN+SOC single point with density of states (16 atoms, 108 k-points, 864-point k-mesh for the density of states): 7.5 min on 16 vCPUs (AMD EPYC).", "Together these used 2.8 vCPU-hours."]}}